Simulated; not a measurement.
{"formula": "FeZrSbO6", "space_group": "P312", "property": "magnetocrystalline anisotropy and orbital moments", "method": {"name": "r²SCAN with spin–orbit coupling, in the projected form, by second variation", "program": "dft", "known_error": "On insulators with first-row d³ or high-spin d⁵ ions in our tests, it missed the measured anisotropy by up to 0.35 meV per magnetic atom. On eight of those in the DFT code, second variation missed by up to 0.13 meV, which was half of that crystal's measured value, and gave the wrong sign for one with a tiny anisotropy. r²SCAN has no unique form for spins that can tilt. On 60 random magnets with small cells, in the DFT code but with older PAW data and coarser k-meshes, the spin–orbit part in its multicollinear form, which we trust less, differed from the projected form's by a median of 21%, and had the other sign for 6. In the projected form, second variation came within 10% of self-consistent runs for 56 of the 58 of those that had both."}, "notes": ["These values belong to the calculated collinear order, which may well not be the real one, and another order would have others.", "In the calculated order, spins are opposed in all of the Fe–Fe pairs at 4.59 Å and in none at 5.12 Å. The real crystal's pattern can be another.", "The anisotropy is for 0 K, and includes the dipolar energy. We haven't tested the orbital moments against measurements.", "The remaining notes are on the crystal's structure and ground state.", "In our tests on oxides, the gap in r²SCAN with a U missed measured ones by 0.5 eV on average, and was about as often too wide as too narrow.", "r²SCAN+U can choose the wrong magnetic order, or give one to a crystal that really has none."], "caution": "Some of these results are doubtful; see the notes after them.", "structure": {"cell": {"a": 5.119, "c": 4.589}, "sites": [["Fe", "1a", 0, 0, 0], ["Zr", "1d", "1/3", "2/3", 0.5], ["Sb", "1e", "2/3", "1/3", 0], ["O", "6l", 0.3395, 0.011, 0.2357]], "relaxed_in": "r²SCAN+U (U = 2.5 eV on Fe)", "starting_structure": "a calculated one, made by putting other elements into a structure from the Materials Project or the Crystallography Open Database and relaxing it with the learned potential PET-OMat"}, "values": {"anisotropy_constant_MJ_per_m3": -0.16, "anisotropy_energy_meV_per_magnetic_atom": -0.1, "easy_plane_at_right_angles_to": "c", "direction_is_clear_of_the_known_error": false, "orbital_moments_μB": {"spins along c": {"Fe": 0.015}, "spins along [1 −1 0]": {"Fe": 0.015}}}, "ground_state": {"method": "r²SCAN+U", "program": "dft", "energy_above_hull_meV_per_atom": 53, "magnetic_order": "antiferromagnetic"}, "notes_on_the_results": {"notes": ["Spin–orbit coupling is added to the collinear state by second variation. In r²SCAN the spin moments within atomic spheres are Fe ±3.94, O ±0.10 μB. This calculation leaves out the U, so its moments and gap differ from the ground state's. Without spin–orbit coupling, and on a rough k-mesh, the gap is about 1.7 eV.", "The spins come out lying in the plane at right angles to c. Along c they cost 0.103 meV per magnetic atom more, so K = −0.158 MJ/m³. In our tests on insulators semilocal functionals have missed by as much as this K, so which direction is easiest is in some doubt.", "In meV per magnetic atom, the energy along [1 −1 0] less that along c is made of −0.014 from spin–orbit coupling in second variation and −0.089 from the dipolar fields between the atoms (without a sample's shape). Half the change in each element's spin–orbit energy is Fe −0.017, Zr +0.000, Sb −0.002, O +0.004. That splits what two elements cause together equally between them, and would add up to the first part if second order were exact.", "Orbital moments are means over a site's atoms, projected on orthogonalised (Löwdin) atomic orbitals, in second variation, and positive where parallel to the atom's spin.", "The dipolar part is summed over the spin density of the run without spin–orbit coupling. It leaves out each atom's field on itself, taking an atom to be all the points that lie nearest to it. With touching spheres as the atoms, it would be −0.084 meV per magnetic atom, in place of −0.089.", "In its projected form, r²SCAN sees the spin density only along the direction that is being tested, so a tilt of the spins away from that direction has no exchange field.", "The finest k-mesh has 384 points, with a smearing of 0.05 eV. The directions are compared by their free energies at that smearing. The PAW data and the cutoff, of 594 eV, are the defaults of the DFT code."]}, "run_times": {"this_property": ["r²SCAN single point (18 atoms, 48 k-points, spin-polarised): 20 s on 4 vCPUs (Intel Xeon).", "NumPy and SciPy, dipolar sum over the spin density: 16 s on 4 vCPUs (Intel Xeon).", "r²SCAN single point with force-theorem magnetic anisotropy, continued from the converged state (18 atoms, 48 k-points, 384-point k-mesh for the non-self-consistent bands, spin-polarised): 2.4 min on 4 vCPUs (Intel Xeon).", "Together these used 12 vCPU-minutes."]}}